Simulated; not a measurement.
{"reaction": "Ag(dmamp) → Ag + dmamp", "what": "Loss of dmamp from (1-dimethylamino-2-methyl-2-propoxo)silver as a radical, in the gas", "ligands": {"dmamp": "1-dimethylamino-2-methyl-2-propoxo"}, "about": "Each species is calculated as one uncharged molecule in vacuum, in its lowest form found, whatever its form in a real solid, liquid or vapour. Molecules are chosen to fill series, and some have never been made.", "series": ["Loss of dmamp from M(dmamp) as a radical, in the gas", "Loss of X from AgX as a radical, in the gas"], "method": {"program": "The DFT code, in Gaussian basis sets, with all electrons and scalar relativity (X2C).", "structures": "Shapes, conformers and spins were searched with the learned potential OrbMol-v2. The lowest few of each spin were then relaxed in PBE0-D3(BJ), which also gave the harmonic vibrations. That used x2c-TZVPPall on C and H, and the energies' basis on other atoms.", "energies": "Single points on those structures, each with a search for lower electronic states, in x2c-TZVPPall (quadruple zeta from K on) with added diffuse functions, and with no counterpoise correction. Open shells are unrestricted, and so is a singlet where that lowers it. Each species has the spin that is lowest in ωB97M-V, which is the main method. ωB97M(2) is a double hybrid. Its second-order term can fail badly for a partly filled d shell, above all in the first row.", "CCSD(T)": "On restricted Hartree–Fock orbitals, in x2c-TZVPPall, plus MP2's change on going to x2c-QZVPPall with added diffuse functions. Hf to Hg instead have cc-pwCVTZ-PP and cc-pwCVQZ-PP, with core potentials. The valence is correlated, with any shells just under it, and the rest is frozen. It isn't extrapolated to a complete basis.", "thermal_terms": "An ideal gas at 1 bar, of rigid rotors with PBE0-D3(BJ)'s unscaled harmonic vibrations. The entropy of modes under about 100 cm⁻¹ is damped by Grimme's formula. Only one conformer counts, so entropies and free energies of floppy molecules are rough. All the methods share these terms, and the spin–orbit shift.", "charges_and_bond_orders": "Intrinsic charges and spin populations come from the DFT code's own form of intrinsic atomic orbitals, and bond orders are Wiberg–Mayer indices in similar orbitals.", "spin_orbit_coupling": "Its shift is that of self-consistent two-component PBE0, in a triple-zeta basis with spin–orbit core potentials on heavy atoms. A light degenerate radical has its first-order lowering instead, and a free F, Cl or Br atom has its hydride's shift plus that lowering (an atom's from the DFT code's built-in PBE atom)."}, "check_against_measurements": "This reaction counts as unchecked, as the check had too few cases like it. On 30 measured transition metals' bond enthalpies (nearly all to F, Cl or methyl, and none of them to Zr or Hf), ωB97M-V is off by a mean of 18 kJ/mol (4.8%), and passes the marks that were set beforehand.", "check_of_the_search": "Of 139 random reactions that were searched again, with 2.5 times the effort and other random starts, 0 of 263 species and 2 of 32 saddles came out over 4 kJ/mol lower. The largest fall in a barrier was 41 kJ/mol (13%). The reaction enthalpies moved by a mean of 0.1 kJ/mol (0.04%). That leaves out 1 whose repeat hadn't ended.", "doubts": ["Some of these results are doubtful; see the notes after them."], "products_less_reactants": {"enthalpy_at_298_K_kJ_per_mol": {"ωB97M-V": 226.4, "PBE0-D3(BJ)": 187.0, "r²SCAN-D4": 187.6, "ωB97M(2)": 228.4, "CCSD(T)": 237.7}, "agreement": "The 5 values agree on its sign. They span 51 kJ/mol, or 22% of ωB97M-V's.", "its_parts_kJ_per_mol": {"ωB97M-V electronic energy": 230.1, "spin–orbit shift": 0.7, "PBE0-D3(BJ) zero-point energy": -7.6, "heating to 298 K": 3.2}, "PBE0-D3(BJ)_entropy_at_298_K_J_per_mol_K": 144, "ωB97M-V_Gibbs_energy_at_1_bar_kJ_per_mol": {"298 K": 184, "500 K": 154, "700 K": 124}, "D3(BJ)_dispersion's_part_of_PBE0's_value_kJ_per_mol": 14.2}, "the_broken_bond_in_PBE0-D3(BJ)": {"ligand": "dmamp", "binds": "by 2 of its 2 possible donor atoms", "distances_Å": {"Ag–O": 2.101, "Ag–N": 2.443}, "sum_of_those_bonds'_orders": 0.64, "ligand's_intrinsic_charge_e": -0.62, "ligand's_Bader_charge_e": -0.55, "electronic_energy_to_part_the_unrelaxed_fragments_kJ_per_mol": 224, "their_relaxation_afterwards_kJ_per_mol": {"the rest": 0, "the ligand": -34}}, "ceilings_on_the_rate": {"method": "A rough ceiling, as no path was searched: the equilibrium constant, times the rate at which the two products would rejoin if every collision of hard spheres 5 Å across did so, and at most kT/h. A barrier to rejoining, a change of spin or the need to line up makes the real rate lower, perhaps by powers of ten. It's the forward rate alone, in the high-pressure limit, so a small molecule at a reactor's pressure can be far slower, and a surface far faster. The rates aren't checked against measurements, and an error of 10 kJ/mol changes one 8-fold at 300 °C. The methods share their entropies, whose error can be tenfold too, and isn't in the spread.", "200 °C": {"log10_of_the_rate_per_s": {"ωB97M-V": -7.7, "PBE0-D3(BJ)": -3.4, "r²SCAN-D4": -3.4, "ωB97M(2)": -7.9, "CCSD(T)": -9.0}, "spread_across_methods_in_powers_of_ten": 5.6, "in_ωB97M-V": {"set_by": "the products' parting", "ΔH_kJ_per_mol": 227, "log10_of_the_prefactor_of_exp(−ΔH/RT)_per_s": 17.3}}, "300 °C": {"log10_of_the_rate_per_s": {"ωB97M-V": -3.4, "PBE0-D3(BJ)": 0.2, "r²SCAN-D4": 0.2, "ωB97M(2)": -3.6, "CCSD(T)": -4.4}, "spread_across_methods_in_powers_of_ten": 4.6, "in_ωB97M-V": {"set_by": "the products' parting", "ΔH_kJ_per_mol": 227, "log10_of_the_prefactor_of_exp(−ΔH/RT)_per_s": 17.3}}, "400 °C": {"log10_of_the_rate_per_s": {"ωB97M-V": -0.3, "PBE0-D3(BJ)": 2.7, "r²SCAN-D4": 2.7, "ωB97M(2)": -0.5, "CCSD(T)": -1.2}, "spread_across_methods_in_powers_of_ten": 3.9, "in_ωB97M-V": {"set_by": "the products' parting", "ΔH_kJ_per_mol": 227, "log10_of_the_prefactor_of_exp(−ΔH/RT)_per_s": 17.3}}}, "species": [{"species": "Ag(dmamp)", "name": "(1-dimethylamino-2-methyl-2-propoxo)silver", "formula": "C6H14AgNO", "spin": "singlet", "spins_tried": ["singlet", "triplet"], "starts_relaxed": {"by the learned potential": 30, "by DFT, until clearly higher": 3}, "in_PBE0-D3(BJ)": {"bonds_to_the_centre": [{"ligand": "dmamp", "count": 1, "binds": "by 2 of its 2 possible donor atoms", "distances_Å": {"Ag–O": 2.101, "Ag–N": 2.443}, "sum_of_those_bonds'_orders": 0.64, "ligand's_intrinsic_charge_e": -0.62}], "angles_degrees": {"N–Ag–O": [82]}, "centre's_charge_e": {"intrinsic": 0.62, "Bader": 0.56}, "dipole_moment_D": 4.85, "highest_filled_level_eV": -5.61, "orbital_gap_eV": 3.58, "zero_point_energy_kJ_per_mol": 521.6, "entropy_at_298_K_J_per_mol_K": 440, "strongest_harmonic_infrared_bands_[cm⁻¹,km/mol]": [[2978, 106], [2990, 88], [3091, 59], [3119, 54], [3137, 48]], "atoms_Å": "Ag 0.000 0.000 0.000; O -1.083 0.076 1.798; C -0.762 1.247 2.448; C -1.814 1.502 3.532; C 0.611 1.137 3.120; C -0.847 2.471 1.493; N 0.001 2.425 0.294; C 1.295 3.055 0.512; C -0.659 3.069 -0.832; H -2.804 1.566 3.078; H -1.618 2.420 4.093; H -1.816 0.661 4.227; H 0.571 0.338 3.862; H 1.374 0.853 2.389; H 0.923 2.061 3.617; H -0.653 3.404 2.042; H -1.884 2.495 1.153; H 1.181 4.127 0.733; H 1.812 2.589 1.346; H 1.913 2.952 -0.381; H -1.607 2.574 -1.042; H -0.026 3.005 -1.719; H -0.861 4.132 -0.632"}}, {"species": "Ag", "name": "silver atom", "formula": "Ag", "spin": "doublet", "⟨S²⟩_in_ωB97M-V": 0.75, "in_PBE0-D3(BJ)": {"centre's_intrinsic_spin_population": 1.0, "dipole_moment_D": 0.0, "highest_filled_level_eV": -5.29, "orbital_gap_eV": 2.48, "zero_point_energy_kJ_per_mol": 0.0, "entropy_at_298_K_J_per_mol_K": 173, "atoms_Å": "Ag 0.000 0.000 0.000"}}, {"species": "dmamp", "name": "1-dimethylamino-2-methyl-2-propoxyl radical", "formula": "C6H14NO", "smiles": "CN(C)CC(C)(C)[O]", "spin": "doublet", "⟨S²⟩_in_ωB97M-V": 0.758}], "notes_on_the_results": {"doubts": ["The DFT code warned of dmamp in CCSD(T) (large singles), so that method's value is less sure."]}, "run_times": ["search over shapes, conformers and spins, with the learned potential OrbMol-v2, 2 runs (22 to 23 atoms): 70 to 79 s each on 4 vCPUs (AMD EPYC).", "PBE0-D3(BJ) relaxations and vibrations, in the DFT code, 2 runs (22 to 23 atoms): 129 to 552 s each on 8 vCPUs (AMD EPYC).", "single points in four functionals, with PBE0's charges and bond orders, in the DFT code, 2 runs (22 to 23 atoms): 93 to 493 s each on 8 vCPUs (AMD EPYC).", "PBE0-D3(BJ) relaxations and vibrations, in the DFT code (1 atoms): 11 s on 4 vCPUs (AMD EPYC).", "single points in four functionals, with PBE0's charges and bond orders, in the DFT code (1 atoms): 19 s on 4 vCPUs (AMD EPYC).", "PBE0 single points without and with spin–orbit coupling, in the DFT code, 2 runs (22 to 23 atoms): 38 to 184 s each on 8 vCPUs (AMD EPYC, Intel Xeon).", "CCSD(T) in a triple-zeta basis, and MP2 in a quadruple-zeta one, in the DFT code (23 atoms): 28 s on one H200.", "PBE0 single points without and with spin–orbit coupling, in the DFT code (1 atoms): 4 s on 4 vCPUs (AMD EPYC).", "CCSD(T) in a triple-zeta basis, and MP2 in a quadruple-zeta one, in the DFT code (1 atoms): 6 s on 4 vCPUs (AMD EPYC).", "CCSD(T) in a triple-zeta basis, and MP2 in a quadruple-zeta one, in the DFT code, in which at least one calculation stopped for want of memory (22 atoms): 692 s on 16 vCPUs (AMD EPYC).", "CCSD(T) in a triple-zeta basis, and MP2 in a quadruple-zeta one, in the DFT code (22 atoms): 1,587 s on 32 vCPUs (AMD EPYC).", "PBE0-D3(BJ) single points of the two unrelaxed fragments, in the DFT code (22 atoms): 23 s on 8 vCPUs (AMD EPYC)."]}